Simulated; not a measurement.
{"series": "Core levels after adsorption of ammonia and the primary amines, RNH2, on hydroxylated monoclinic ZrO₂(-111), with 4.5 bridging OH per nm²", "what_changes": "the group R", "about": "These values are gathered from the members' own records, and the series may have further members that aren't given here. A pair of members is compared in the methods that have both. The methods disagree on it if two put it in opposite orders, each by more than any stated margin, and it's otherwise too close to tell if one is within that margin. Signs are counted likewise. A percentage is null where the mean size is within the margin. Agreement between methods doesn't show that they're right.", "quantities": [{"quantity": "N 1s binding energy from the clean face's vacuum level, in eV", "methods_and_checks": ["Plane-wave PAW DFT in VASP 6.6.1, as the difference of total energies with and without a core hole, corrected on a surface for the hole's periodic images. Each functional takes the same structure, which r²SCAN+rVV10 in our DFT code relaxed, mostly from a learned potential's proposal. Each element's binding energies are tied to one measured line, so the functionals' agreement on their size shows little, and it's their changes between members that test them. The runs have a frozen core, and on our test molecules r²SCAN's 2p shifts of Al, Si, P and S were on average 6 to 7% larger than all-electron PySCF's, by up to 0.6 eV, and some metals' were off by as large a share or more. A small shift whose initial- and final-state parts nearly cancel can be off by a larger one. A member with unlike atoms of an element gives the sort that its note names. Unless the quantity names an element, that atom can be of another element from one member to the next, as the one that binds comes first. Outside metals each face has its own zero, its vacuum level, so a change of binding energy between faces includes that of their potentials, and spectra wouldn't show it as it stands. Members can differ in their site and coverage, and their own records have the known errors."], "members": [{"member": "NH3", "note": "1s of N in NH3, bonded to 3 H, and to Zr of the surface; its sort is unchecked against measurements", "r²SCAN": 404.36, "HSE06": 404.4, "PBEsol": 404.3}, {"member": "BuNH2", "note": "1s of N in BuNH2, bonded to 2 H and C, and to Zr of the surface; its sort is unchecked against measurements", "r²SCAN": 404.1, "HSE06": 404.17, "PBEsol": 404.12}, {"member": "aniline", "note": "1s of N in aniline, bonded to 2 H and C, and to Zr of the surface; its sort is unchecked against measurements", "r²SCAN": 404.4, "HSE06": 404.46, "PBEsol": 404.39}], "agreement": {"margin": 0.1, "all methods": {"on_each_member's_sign": {"agree": 3, "disagree": 0}, "on_each_pair's_order": {"agree": 2, "disagree": 0, "too_close_to_tell": 1}}, "HSE06 against r²SCAN": {"on_each_member's_sign": {"agree": 3, "disagree": 0}, "on_each_pair's_order": {"agree": 2, "disagree": 0, "too_close_to_tell": 1}, "mean_difference": 0.0567, "mean_absolute_difference_as_percent_of_the_mean_size": 0.0, "mean_absolute_difference_in_changes_between_members_as_percent_of_their_mean_size": 10.0}, "PBEsol against r²SCAN": {"on_each_member's_sign": {"agree": 3, "disagree": 0}, "on_each_pair's_order": {"agree": 2, "disagree": 0, "too_close_to_tell": 1}, "mean_difference": -0.0167, "mean_absolute_difference_as_percent_of_the_mean_size": 0.0, "mean_absolute_difference_in_changes_between_members_as_percent_of_their_mean_size": 26.7}}}, {"quantity": "shift of the named atom's line from the free molecule's, in eV", "methods_and_checks": ["Plane-wave PAW DFT in VASP 6.6.1, as the difference of total energies with and without a core hole, corrected on a surface for the hole's periodic images. Each functional takes the same structure, which r²SCAN+rVV10 in our DFT code relaxed, mostly from a learned potential's proposal. Each element's binding energies are tied to one measured line, so the functionals' agreement on their size shows little, and it's their changes between members that test them. The runs have a frozen core, and on our test molecules r²SCAN's 2p shifts of Al, Si, P and S were on average 6 to 7% larger than all-electron PySCF's, by up to 0.6 eV, and some metals' were off by as large a share or more. A small shift whose initial- and final-state parts nearly cancel can be off by a larger one. A member with unlike atoms of an element gives the sort that its note names. Unless the quantity names an element, that atom can be of another element from one member to the next, as the one that binds comes first. Outside metals each face has its own zero, its vacuum level, so a change of binding energy between faces includes that of their potentials, and spectra wouldn't show it as it stands. Members can differ in their site and coverage, and their own records have the known errors."], "members": [{"member": "NH3", "note": "1s of N in NH3, bonded to 3 H, and to Zr of the surface; counted from free NH3's N bonded to 3 H; its sort is unchecked against measurements", "r²SCAN": -1.16, "HSE06": -1.12, "PBEsol": -1.22}, {"member": "BuNH2", "note": "1s of N in BuNH2, bonded to 2 H and C, and to Zr of the surface; counted from free BuNH2's N bonded to 2 H and C; its sort is unchecked against measurements", "r²SCAN": -0.65, "HSE06": -0.62, "PBEsol": -0.68}, {"member": "aniline", "note": "1s of N in aniline, bonded to 2 H and C, and to Zr of the surface; counted from free aniline's N bonded to 2 H and C; its sort is unchecked against measurements", "r²SCAN": -0.88, "HSE06": -0.82, "PBEsol": -0.91}], "agreement": {"margin": 0.1, "all methods": {"on_each_member's_sign": {"agree": 3, "disagree": 0}, "on_each_pair's_order": {"agree": 3, "disagree": 0}}, "HSE06 against r²SCAN": {"on_each_member's_sign": {"agree": 3, "disagree": 0}, "on_each_pair's_order": {"agree": 3, "disagree": 0}, "mean_difference": 0.0433, "mean_absolute_difference_as_percent_of_the_mean_size": 4.8, "mean_absolute_difference_in_changes_between_members_as_percent_of_their_mean_size": 5.9}, "PBEsol against r²SCAN": {"on_each_member's_sign": {"agree": 3, "disagree": 0}, "on_each_pair's_order": {"agree": 3, "disagree": 0}, "mean_difference": -0.04, "mean_absolute_difference_as_percent_of_the_mean_size": 4.5, "mean_absolute_difference_in_changes_between_members_as_percent_of_their_mean_size": 5.9}}}, {"quantity": "shift from the substrate's own line, of a surface atom that the species has changed, in eV", "methods_and_checks": ["Plane-wave PAW DFT in VASP 6.6.1, as the difference of total energies with and without a core hole, corrected on a surface for the hole's periodic images. Each functional takes the same structure, which r²SCAN+rVV10 in our DFT code relaxed, mostly from a learned potential's proposal. Each element's binding energies are tied to one measured line, so the functionals' agreement on their size shows little, and it's their changes between members that test them. The runs have a frozen core, and on our test molecules r²SCAN's 2p shifts of Al, Si, P and S were on average 6 to 7% larger than all-electron PySCF's, by up to 0.6 eV, and some metals' were off by as large a share or more. A small shift whose initial- and final-state parts nearly cancel can be off by a larger one. A member with unlike atoms of an element gives the sort that its note names. Unless the quantity names an element, that atom can be of another element from one member to the next, as the one that binds comes first. Outside metals each face has its own zero, its vacuum level, so a change of binding energy between faces includes that of their potentials, and spectra wouldn't show it as it stands. Members can differ in their site and coverage, and their own records have the known errors."], "members": [{"member": "NH3", "note": "3d5/2 of surface Zr bonded to 6 O, and to N of the species; its sort is unchecked against measurements", "r²SCAN": -0.32, "HSE06": -0.35, "PBEsol": -0.3}, {"member": "BuNH2", "note": "3d5/2 of surface Zr bonded to 6 O, and to N of the species; its sort is unchecked against measurements", "r²SCAN": 0.2, "HSE06": 0.22, "PBEsol": 0.18}, {"member": "aniline", "note": "3d5/2 of surface Zr bonded to 6 O, and to N of the species; its sort is unchecked against measurements", "r²SCAN": -0.04, "HSE06": -0.03, "PBEsol": -0.03}], "agreement": {"margin": 0.1, "all methods": {"on_each_member's_sign": {"agree": 2, "disagree": 0, "too_close_to_tell": 1}, "on_each_pair's_order": {"agree": 3, "disagree": 0}}, "HSE06 against r²SCAN": {"on_each_member's_sign": {"agree": 2, "disagree": 0, "too_close_to_tell": 1}, "on_each_pair's_order": {"agree": 3, "disagree": 0}, "mean_difference": 0.0, "mean_absolute_difference_as_percent_of_the_mean_size": 10.7, "mean_absolute_difference_in_changes_between_members_as_percent_of_their_mean_size": 9.6}, "PBEsol against r²SCAN": {"on_each_member's_sign": {"agree": 2, "disagree": 0, "too_close_to_tell": 1}, "on_each_pair's_order": {"agree": 3, "disagree": 0}, "mean_difference": 0.00333, "mean_absolute_difference_as_percent_of_the_mean_size": 8.9, "mean_absolute_difference_in_changes_between_members_as_percent_of_their_mean_size": 7.7}}}, {"quantity": "C 1s binding energy from the clean face's vacuum level, in eV", "methods_and_checks": ["Plane-wave PAW DFT in VASP 6.6.1, as the difference of total energies with and without a core hole, corrected on a surface for the hole's periodic images. Each functional takes the same structure, which r²SCAN+rVV10 in our DFT code relaxed, mostly from a learned potential's proposal. Each element's binding energies are tied to one measured line, so the functionals' agreement on their size shows little, and it's their changes between members that test them. The runs have a frozen core, and on our test molecules r²SCAN's 2p shifts of Al, Si, P and S were on average 6 to 7% larger than all-electron PySCF's, by up to 0.6 eV, and some metals' were off by as large a share or more. A small shift whose initial- and final-state parts nearly cancel can be off by a larger one. A member with unlike atoms of an element gives the sort that its note names. Unless the quantity names an element, that atom can be of another element from one member to the next, as the one that binds comes first. Outside metals each face has its own zero, its vacuum level, so a change of binding energy between faces includes that of their potentials, and spectra wouldn't show it as it stands. Members can differ in their site and coverage, and their own records have the known errors."], "members": [{"member": "BuNH2", "note": "1s of C in BuNH2, bonded to 2 H, N and C; its sort is unchecked against measurements", "r²SCAN": 290.53, "HSE06": 290.57, "PBEsol": 290.51}, {"member": "aniline", "note": "1s of C in aniline, bonded to 2 C and N; its sort is unchecked against measurements", "r²SCAN": 290.58, "HSE06": 290.67, "PBEsol": 290.6}], "agreement": {"margin": 0.1, "all methods": {"on_each_member's_sign": {"agree": 2, "disagree": 0}, "on_each_pair's_order": {"agree": 0, "disagree": 0, "too_close_to_tell": 1}}, "HSE06 against r²SCAN": {"on_each_member's_sign": {"agree": 2, "disagree": 0}, "on_each_pair's_order": {"agree": 0, "disagree": 0, "too_close_to_tell": 1}, "mean_difference": 0.065, "mean_absolute_difference_as_percent_of_the_mean_size": 0.0, "mean_absolute_difference_in_changes_between_members_as_percent_of_their_mean_size": null}, "PBEsol against r²SCAN": {"on_each_member's_sign": {"agree": 2, "disagree": 0}, "on_each_pair's_order": {"agree": 0, "disagree": 0, "too_close_to_tell": 1}, "mean_difference": 0.0, "mean_absolute_difference_as_percent_of_the_mean_size": 0.0, "mean_absolute_difference_in_changes_between_members_as_percent_of_their_mean_size": null}}}]}